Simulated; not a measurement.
{"formula": "Ba4CaF10", "space_group": "I4/m", "property": "effective masses", "method": {"name": "r²SCAN without spin–orbit coupling or phonons, as the bare bands' conductivity masses, averaged over each edge's carriers at 300 K", "program": "The DFT code and BoltzTraP2 26.3.1", "known_error": "We have no test on bands as narrow as its holes', whose masses depend strongly on the functional, and whose real carriers often hop as small polarons, while in our tests the electrons' masses of 12 semiconductors were 8% off HSE06's."}, "notes": ["A carrier's mass is the harmonic mean over directions.", "The distance to the next band is the least at one k-point, among the states within 0.1 eV of the edge.", "Coordinates of k are in the reciprocal axes of the conventional cell.", "The remaining notes are on the crystal's structure and ground state.", "The gap of a halide in r²SCAN is typically 25 to 35% too narrow, by our tests."], "structure": {"cell": {"a": 9.548, "c": 6.061}, "sites": [["Ba", "8h", 0.2044, 0.3981, 0], ["Ca", "2a", 0, 0, 0], ["F", "4d", 0, 0.5, 0.25], ["F", "16i", 0.0938, 0.1874, 0.2326]], "relaxed_in": "r²SCAN", "starting_structure": "a calculated one from the Alexandria database"}, "values": {"electron_mass_mₑ": 0.56, "electron_masses_by_direction_mₑ": {"in the ab plane": 0.57, "along c": 0.53}, "electron_density_of_states_mass_mₑ": 0.55, "effective_density_of_conduction_states_at_300_K_per_cm3": 1e+19, "conduction_bottom_at": "Γ", "distance_to_the_next_conduction_band_eV": 0.48, "hole_mass_mₑ": 11, "hole_masses_by_direction_mₑ": {"in the ab plane": 19, "along c": 5.8}, "hole_density_of_states_mass_mₑ": 20, "effective_density_of_valence_states_at_300_K_per_cm3": 2.3e+21, "valence_top_at": "near k = (0.03, 0.42, 0)", "distance_to_the_next_valence_band_eV": 0.0}, "ground_state": {"method": "r²SCAN", "program": "dft", "energy_above_hull_meV_per_atom": 31, "magnetic_order": "none"}, "run_times": {"this_property": ["r²SCAN single point with band energies (15 atoms, 32 k-points, bands at 31 k-points): 15 s on 4 vCPUs (AMD EPYC).", "r²SCAN single point with band energies (15 atoms, 32 k-points, bands at 198 k-points): 19 s on 16 vCPUs (AMD EPYC).", "r²SCAN single point with band energies, 3 runs (15 atoms, 32 k-points): from 12 s (bands at 198 k-points) to 18 s (bands at 320 k-points) on 16 vCPUs (AMD EPYC), summing to 47 s.", "r²SCAN single point with band energies (15 atoms, 32 k-points, bands at 1 k-point): 8 s on 4 vCPUs (AMD EPYC).", "BoltzTraP2, band interpolation and Boltzmann transport (15 atoms, 14 bands, 391 irreducible k-points): 7 s on 4 vCPUs (Intel Xeon).", "Together these used 20 vCPU-minutes."]}}